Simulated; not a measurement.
{"formula": "KIn2NpI6", "space_group": "R3", "property": "magnetic ground state among collinear orders", "method": {"name": "r²SCAN+rVV10", "program": "dft", "known_error": "On compounds of Ce, Yb and the actinides in our tests, it told rightly whether a magnet has a net moment or is an antiferromagnet in 29 of 41, and gave moments to 30 of 43 that have no magnetic order."}, "notes": ["The moments are spins alone, and a site's is that within a sphere whose radius is about 0.4 of its atom's shortest bond.", "The values with spin–orbit coupling rest on a further run, with no atom moved and the spins started along c. All the others leave it out. A small change in an actinide's spin doesn't show that the coupling matters little.", "A partly filled 5f shell has several states in r²SCAN, and a calculation can end in one that is up to 0.1 eV per atom above the lowest, with another gap and another ranking of the magnetic orders.", "The moments on neptunium are the spins alone, without the orbital moment, which opposes the spin and is usually as large or larger. The real moments on neptunium, and their order, may be quite different, or they may vanish.", "r²SCAN puts the filled 5f levels of neptunium too high and the empty ones too low, so the real gap may be much wider than r²SCAN's, as it was by 1.5 to 2 eV in our tests of three dioxides."], "caution": "Some of these results are doubtful; see the notes after them.", "structure": {"cell": {"a": 8.609, "c": 21.386}, "sites": [["K", "3a", 0, 0, 0], ["In", "3a", 0, 0, 0.2035], ["In", "3a", 0, 0, 0.7211], ["Np", "3a", 0, 0, 0.5156], ["I", "9b", 0.0562, 0.6764, 0.2753], ["I", "9b", 0.0599, 0.3428, 0.1032]], "relaxed_in": "r²SCAN+rVV10", "starting_structure": "a calculated one from the Alexandria database"}, "values": {"magnetic_order": "ferromagnetic", "kind_of_order_is_decided_in_this_method": false, "net_moment_μB_per_formula_unit": 4.0, "magnetisation_T": 0.1, "site_moments_μB": {"Np": 3.85}, "with_spin_orbit": {"sizes_of_spin_moments_μB": {"Np": 3.72}, "net_spin_moment_μB_per_formula_unit": 3.89}, "without_it_on_the_same_k_points": {"sizes_of_spin_moments_μB": {"Np": 3.85}, "net_spin_moment_μB_per_formula_unit": 4.0}, "list_of_orders": [{"order": "parallel spins", "energy_meV_per_magnetic_atom": 0}, {"order": "spins opposed in 2/3 of the Np–Np pairs at 8.61 Å and 1/3 at 8.69 Å", "energy_meV_per_magnetic_atom": 0.2}, {"order": "spins opposed in none of the Np–Np pairs at 8.61 Å and all at 8.69 Å", "energy_meV_per_magnetic_atom": 0.2}, {"order": "spins opposed in 2/3 of the Np–Np pairs at 8.61 Å and 2/3 at 8.69 Å", "energy_meV_per_magnetic_atom": 0.3}]}, "ground_state": {"method": "r²SCAN+rVV10", "program": "dft", "energy_above_hull_meV_per_atom": 64}, "notes_on_the_results": {"notes": ["By their coarse meshes of k-points, the list's energies can be several meV off.", "The magnetic order is undecided, since the lowest states are too close to rank with confidence. One of them has opposed spins and no net moment, and the values are for another. The spins lie 8.6 Å or more apart and hardly couple, so they would be paramagnetic at all but the lowest temperatures.", "This is the lowest state found from four collinear starts. The list's distances and energies, per Np, are from rougher runs with fewer k-points, on the structure relaxed from parallel spins. With the full k-points, and relaxed only where that promised a gain, the best other state lies 0.1 meV per Np higher. The gap depends on the order: in r²SCAN+rVV10 and on the same k-points, another state, with opposed spins and no net moment, has a gap that is 0.08 eV wider."]}}